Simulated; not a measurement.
{"formula": "ZnGa2SeS3", "space_group": "P1", "property": "Pockels effect", "method": {"name": "r²SCAN perturbation theory for χ⁽²⁾, the Raman tensors, the Born charges and the vibrations at Γ, in a clamped cell at 0 K and at low optical frequency", "program": "The DFT code, with our own scripts for combining those by Veithen, Gonze and Ghosez's formula", "known_error": "In our tests on ten bulk crystals with gaps over 1.5 eV in r²SCAN, a main entry was typically 16% from the measured one and 0.6 to 1.3 times it, but three or four times off against films of AlN and GaN, and other entries were rougher."}, "notes": ["r is in Voigt's notation, with x along a, y along b and z normal to both. Symmetry gives the entries that aren't listed, and all change sign in the inverted crystal.", "Each largest value is over all polarisations of the light and directions of the field. The field's sense, which isn't given, is the one that makes r positive, and its parts' signs follow that.", "A field E changes the refractive index n by −n³rE/2.", "The electrons' and the ions' parts are given for the six largest entries only.", "The remaining notes are on the crystal's structure and ground state.", "The gap in r²SCAN is typically 20 to 30% too narrow, by our tests."], "values": {"largest_r_pm_per_V": 3.5, "largest_n3r_pm_per_V": 49.5, "largest_n3r_over_the_permittivity_along_the_field_pm_per_V": 5.48, "of_the_largest_r": {"light_polarised": "at θ = 53° from z and φ = 140° from x", "field": "at θ = 55° from z and φ = 138° from x", "electrons_part_pm_per_V": 2.91, "ions_part_pm_per_V": 0.58, "clamped_permittivity_along_the_field": 9.03, "vibrations_that_give_most": [{"frequency_cm-1": 198, "part_pm_per_V": 0.56, "kinetic_energy": "34% on Se, 30% on S, 24% on Zn and 13% on Ga"}, {"frequency_cm-1": 242, "part_pm_per_V": -0.4, "kinetic_energy": "55% on Se and 38% on Ga"}, {"frequency_cm-1": 215, "part_pm_per_V": -0.39, "kinetic_energy": "40% on S, 38% on Se and 15% on Zn"}]}, "r_pm_per_V": {"r41": 2.72, "r52": 2.71, "r63": 2.66, "r11": 0.44, "r53": 0.43, "r31": 0.32, "r51": -0.31, "r23": 0.22, "r13": -0.2, "r42": 0.15, "r22": 0.13, "r61": 0.1, "r32": -0.09, "r12": 0.07, "r43": -0.05, "r62": 0.04, "r33": 0.03, "r21": -0.03}, "electrons_parts_pm_per_V": {"r41": 2.34, "r52": 2.34, "r63": 2.38, "r11": 0.27, "r53": 0.3, "r31": 0.28}, "ions_parts_pm_per_V": {"r41": 0.39, "r52": 0.37, "r63": 0.28, "r11": 0.17, "r53": 0.13, "r31": 0.03}, "refractive_indices_for_light_polarised": {"at θ = 89° from z and φ = −132° from x": 2.396, "at θ = 73° from z and φ = −42° from x": 2.403, "at θ = 17° from z and φ = 136° from x": 2.427}}, "structure": {"cell": {"a": 5.367, "b": 5.395, "c": 6.439, "alpha": 113.85, "beta": 113.92, "gamma": 90.7}, "sites": [["Zn", "1a", 0, 0, 0], ["Ga", "1a", 0.5099, 0.4934, 0.0032], ["Ga", "1a", 0.7643, 0.2554, 0.5097], ["Se", "1a", 0.3805, 0.8648, 0.2775], ["S", "1a", 0.1361, 0.1239, 0.7465], ["S", "1a", 0.6237, 0.6164, 0.7463], ["S", "1a", 0.8846, 0.3821, 0.2589]], "relaxed_in": "r²SCAN", "starting_structure": "a calculated one from the Open Quantum Materials Database"}, "ground_state": {"method": "r²SCAN", "program": "dft", "energy_above_hull_meV_per_atom": 4, "magnetic_order": "none"}, "notes_on_the_results": {"notes": ["The electrons' response keeps r²SCAN's own gap, which is about 2.6 eV on its k-mesh, though a mesh can miss the band edges. The cell is clamped, as above its acoustic resonances, so the part that a piezoelectric strain adds is left out.", "The product n³r is largest for about the same light and field as r.", "The ratio of n³r to the clamped permittivity along the field is largest for about the same light and field as r."]}, "run_times": {"this_property": ["r²SCAN DFPT Raman tensors and χ⁽²⁾ with their ground state (7 atoms, 100 k-points, 294-point k-mesh for the density and further k-points of its own for the field's response): 4.0 min on 16 vCPUs (Intel Xeon).", "r²SCAN DFPT Γ-point phonons, permittivity and Born charges with their ground state (7 atoms, 100 k-points, further k-points of its own for the field's response): 53 s on 16 vCPUs (AMD EPYC).", "Together these used 78 vCPU-minutes."]}}